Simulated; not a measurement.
{"formula": "Ca3ScIn4", "space_group": "P4/mmm", "property": "optical response and colour of a metal", "method": {"name": "r²SCAN", "program": "dft", "known_error": "In our tests on 21 metals, its reflectance near 633 nm missed the measured one by 4 percentage points in the median, but by 19 to 28 in copper, TiN and AuAl₂, and in an earlier test by 38 in VN."}, "notes": ["The spectrum is that of independent particles, without local fields or spin–orbit coupling. The free electrons' damping isn't calculated, but taken as 0.1 eV. The transitions between bands are smeared by 0.1 eV, and their lifetimes, which would smooth peaks and dips, are left out.", "A reflectance is a flat surface's at normal incidence, and the colour is that of its mirror reflection in daylight. They and ε are means over polarisations. The film is free-standing and has that mean ε, and the sunlight is AM1.5G. The sphere is far smaller than the wavelength, and a value for a range is a mean over photon energy.", "The lowest plasmon is taken as the first energy at which ε₁ rises through zero with an ε₂ under 2, or under 5 if that zero is sharp. The strongest peak of energy loss can lie far higher. Over 8 eV ε₁ often grazes zero, so the plasmon can be many eV wide, and another zero could have counted. Its energy hasn't been tested against measurement."], "values": {"unscreened_plasma_energy_of_free_electrons_eV": 4.69, "least_unscreened_plasma_energy_over_polarisations_eV": 3.98, "polarisation_of_plasmon_and_onset": "across c", "lowest_plasmon_eV": 11.55, "interband_onset_eV": null, "reflectance_percent": {"450 nm": 55, "550 nm": 59, "633 nm": 59, "650 nm": 59}, "permittivity_at_633_nm": {"ε1": -5.7, "ε2": 18}, "interband_ε2": {"0.5 eV": 51, "0.75 eV": 45, "1 eV": 22, "1.25 eV": 19, "1.5 eV": 19, "2 eV": 17, "3 eV": 9.8, "5 eV": 5.3}, "plasmonic_quality_−ε1/ε2_at_633_nm": 0.32, "colour_CIELAB": {"L*": 81, "a*": -1, "b*": 2, "C*": 2}, "sunlight_absorbed_by_an_opaque_piece_percent": 38, "daylight_through_a_10_nm_film_percent": 27, "width_of_hyperbolic_range_eV": 0.0, "absorption_of_a_small_sphere_in_water_um2_per_um3": {"400 to 700 nm": 20, "700 to 1350 nm": 6.5}, "mean_interband_ε2_from_800_to_2500_nm": 30}, "structure": {"cell": {"a": 3.706, "c": 15.516}, "sites": [["Ca", "1a", 0, 0, 0], ["Ca", "2g", 0, 0, 0.2617], ["Sc", "1b", 0, 0, 0.5], ["In", "2h", 0.5, 0.5, 0.1321], ["In", "2h", 0.5, 0.5, 0.3936]], "relaxed_in": "r²SCAN", "starting_structure": "a calculated one from the Alexandria database"}, "ground_state": {"method": "r²SCAN", "program": "dft", "energy_above_hull_meV_per_atom": 20, "magnetic_order": "none"}, "notes_on_the_results": {"notes": ["The free electrons' plasma energy is 4.69 eV (5.0 across c and 4.0 along c). The plasmon is given for light polarised across c, where the crystal conducts best. With the transitions between bands, the lowest plasmon lies at 11.55 eV, where that polarisation's ε₁ rises through zero and ε₂, with the free electrons' part, is 0.22.", "For light polarised across c, the ε₂ of the transitions between bands is already over 1 at 0.3 eV, the lowest energy that is looked at, so no onset is given. A clear window, in which it stays under 1 just above the plasmon, is looked for only where the plasmon lies under 5 eV.", "At 633 nm, depending on the polarisation, it reflects 57% across c and 63% along c, a contrast of 6 points.", "The absorption of a small sphere of it in water has no strong, clear peak between 0.5 and 5 eV, but rises to 98 μm² per μm³ by 5 eV. The sphere's plasmon needs ε₁ near −3.5 and a small ε₂."]}, "run_times": {"this_property": ["r²SCAN single point with independent-particle optics (8 atoms, 288 k-points, 129 bands, k·p interpolation between the k-points): 79 s on 4 vCPUs (AMD EPYC)."]}}